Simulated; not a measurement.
{"formula": "Rb3(O2)F2", "space_group": "Immm", "property": "relaxed structure and formation energy", "method": {"name": "r²SCAN", "program": "dft", "known_error": "On oxides and halides in our tests, it missed measured formation enthalpies by 0.07 eV per atom and volumes by 1% on average. Its competing phases and elements may have used any of our builds. Put on one zero, their energies agreed within 0.13 meV per atom in nine of ten, but about one magnetic run in fifty ended in another state."}, "notes": ["A learned potential took the relaxation's first steps, and DFT finished it. No distortion of lower symmetry was looked for, except any that an order of spins or orbitals brings, so the crystal may be unstable against one.", "The hull is built from a list of measured and predicted phases of these elements, in the same method. Most of those were relaxed by a learned potential and then loosely by DFT, which in a few left the potential's cell as it was.", "A label such as Rb1 counts that element's sites, in the structure's order.", "The formation energy is relative to bcc Rb, O₂ molecules and F₂ molecules.", "Our list of phases has no other structure of this formula, so none was compared.", "Where the moments lie on non-metals, the gap in r²SCAN can be far narrower than a hybrid functional's.", "r²SCAN can choose the wrong magnetic order, or give one to a crystal that really has none."], "caution": "Some of these results are doubtful; see the notes after them.", "values": {"formation_energy_eV_per_atom": -2.019, "energy_above_hull_meV_per_atom": 23, "cohesive_energy_eV_per_atom": 3.4, "band_gap_eV": 1.02, "gap_is_direct": false, "least_direct_gap_eV": 1.05, "density_g_per_cm3": 3.56, "volume_Å3_per_atom": 21.75, "magnetic_order": "ferromagnetic", "kind_of_order_is_decided_in_this_method": false, "net_moment_μB_per_formula_unit": 1.0, "dimensions_of_bonding": 3, "is_polar": false, "nearest_neighbours_Å": {"O–O": 1.33, "Rb–F": 2.78, "Rb–O": 2.81}, "neighbours": {"Rb1": "4 O at 2.89 Å and 4 F at 2.97 Å", "Rb2": "4 F (2 at 2.78 and 2 at 2.84 Å) and 2 O at 2.81 Å [RbF₄O₂ octahedron, angles 82 to 99°]", "O": "1 O at 1.33 Å and 4 Rb (2 at 2.81 and 2 at 2.89 Å)", "F": "6 Rb (2 at 2.78, 2 at 2.84 and 2 at 2.97 Å)"}, "shortest_distances_of_other_pairs_Å": {"Rb–Rb": 3.78}, "lowest_mixture_of_other_formulas": [{"formula": "RbF", "space_group": "Fm-3m", "share_of_atoms": 0.571, "formation_energy_eV_per_atom": -2.87, "structure_is_from": "the Materials Project"}, {"formula": "RbO2", "space_group": "Immm", "share_of_atoms": 0.429, "formation_energy_eV_per_atom": -0.936, "structure_is_by_analogy": true}], "energy_above_that_mixture_meV_per_atom": 23}, "structure": {"cell": {"a": 4.231, "b": 5.624, "c": 12.799}, "sites": [["Rb", "2a", 0, 0, 0], ["Rb", "4i", 0, 0, 0.3037], ["O", "4j", 0.5, 0, 0.4481], ["F", "4j", 0.5, 0, 0.1628]], "relaxed_in": "r²SCAN", "before_relaxation": {"source": "a calculated one from the Alexandria database", "space_group": "Immm", "cell": {"a": 4.287, "b": 5.727, "c": 13.122}, "sites": [["Rb", "2a", 0, 0, 0], ["Rb", "4i", 0, 0, 0.3058], ["O", "4j", 0.5, 0, 0.4486], ["F", "4j", 0.5, 0, 0.165]]}}, "notes_on_the_results": {"notes": ["Another state ties with parallel spins, which are shown by convention.", "The lowest orders that were compared lie within 1 meV per magnetic atom of each other, so in this method the crystal would order only below about 10 K, if at all, unless other pairs of spins couple more strongly.", "The relaxed crystal is itself among the listed phases, one from Alexandria.", "The magnetic order is undecided, since the lowest states are too close to rank with confidence.", "The gap depends on the order: in r²SCAN and on the same k-points, another state, with opposed spins and no net moment, has a gap that is 0.09 eV wider.", "The band gap is indirect, from the zone-boundary point k = (0, 0.5, 0.5) to a point near k = (0.3, 0.02, 1). Both edges of the gap belong to the minority spin. The least direct gap within one spin lies at a point near k = (0.2, 0.5, 0.5). Here k is in the reciprocal axes of the conventional cell."]}, "run_times": {"relaxation_and_ground_state": ["The learned potential PET-MAD, first guess at the structure, which DFT may not use (7 atoms): 18 s on 4 vCPUs (AMD EPYC).", "r²SCAN single point, 11 runs: from 5 s (7 atoms, 64 k-points, light settings) to 20 s (7 atoms, 288 k-points, spin-polarised) on 4 vCPUs (Intel Xeon), summing to 2.2 min.", "r²SCAN single point (14 atoms, 144 k-points, spin-polarised): 11 s on 16 vCPUs (Intel Xeon).", "r²SCAN relaxation (7 atoms, 64 k-points, spin-polarised, 5 steps): 15 s on 4 vCPUs (Intel Xeon).", "r²SCAN single point with band energies (7 atoms, 288 k-points, bands at 79 k-points, spin-polarised): 7 s on 16 vCPUs (Intel Xeon).", "r²SCAN single point with band energies (7 atoms, 288 k-points, bands at 25 k-points, spin-polarised): 25 s on 4 vCPUs (Intel Xeon).", "Together these used 17 vCPU-minutes."]}}